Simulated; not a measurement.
{"material": "amorphous TiO₂ on monolayer MoTe₂", "family": "amorphous insulators on monolayer channels", "design": {"channel": "MoTe2", "host": "Ti", "guest": null, "share": 0.4, "nitrogen": 0}, "what": "one periodic stack of amorphous TiO₂ and monolayer MoTe₂, with two interfaces", "formula": "Mo12Ti47H8O98Te24", "method": "A stack is periodic, with one perfect trigonal prismatic sheet of 12 formula units between the two faces of a film of the insulator. The film was melted and quenched alone by the learned potential PET-MAD, with every mass set to 25 u, and four hydrogens on each face, which extra anions balance (two H₂O in an oxide). Restraints kept it within 21 Å, the anions apart, and each hydrogen on an anion near its face. That potential, with D3's dispersion, laid the sheet on the film and set the stack's height. Then r²SCAN+rVV10 relaxed its atoms for up to about eight steps at Γ, and r²SCAN at one other k-point lined up the sheet and the film's middle by the potentials at their atoms. The insulator's edges are medians over 6 cells of the glass alone, which PET-MAD quenched and r²SCAN relaxed. They are from PBE0 with 1/ε∞ of exact exchange, in one snapshot of PET-MAD's zero-point and 300 K vibrations. The sheet is cut from the 2H crystal, as r²SCAN+rVV10 relaxes that. Its edges are the free sheet's in HSE06, each moved as spin–orbit coupling moves r²SCAN's. The code is our DFT code, but for the crystal, the spin–orbit shifts and the glass's ε∞, which are VASP's.", "check_against_measurements": {"summary": "This method failed its check, against 20 barriers for holes by photoemission on MoS₂ and WS₂ of one or more layers. A change of insulator was 1.31 eV off (root mean square), where 0.5 was allowed and predicting no change gives 1.28. The values were 1.0 eV off, and the worst, one each of TiO₂ and ZnO, 2.5 eV. Three changes of channel on silica were 0.95 eV off, against 0.57. Six conduction edges by internal photoemission were from 0.4 eV too low to 1.4 eV too high. These figures are from before hydrogen was tethered to the anions in the melt. The channel's gap, which the barrier for electrons subtracts, is unchecked, as are the density, the permittivity and the bonds.", "properties": {}}, "caveats": ["The barriers rest on the dipoles of the film's faces, which the potential and the assumed amount of hydrogen set, and the standard errors leave that out. The potential feels no long-range field, and nothing keeps a film unpolarised. So a stack's barriers are for the film's middle, between faces whose own can differ by 2 eV. An insulator that is grown on a sheet may meet it quite differently, and its screening of the sheet's gap isn't included.", "A stack has a gap if r²SCAN gives it over 0.3 eV at its one k-point. The others are averaged in, and the mean is unsound if they are the majority.", "By our own rule, a cell is partly crystallised if its cations' strongest Bragg peak is over half a perfect crystal's. Glassy ones have 0.15 to 0.4 of it, and some lie between.", "The hybrid's gaps of these glasses can miss those of real films by about 2 eV either way. Silica's is 9.9 eV against a measured 8.9 (Afanas'ev and Stesmans, 2000).", "The quick quench leaves defects in some films, such as molecules of water, or silicon with under four anions."], "this_stack": {"electron_barrier_ev": -0.644, "hole_barrier_ev": 3.931, "r2scan_gap_at_one_k_point_ev": 0.101}, "mean_of_all_stacks": {"electron_barrier_ev": -0.216, "hole_barrier_ev": 3.503, "percent_with_a_gap": 81.25}, "partly_crystallised": false, "strongest_bragg_peak_of_the_cations": 0.262, "closest_pair_across_without_hydrogen": {"atoms": "Te–O", "angstrom": 3.06}, "hydrogens_on_no_anion": 0, "quench_ps": 14.7, "structure_from_learned_potential": {"lattice_angstrom": [[12.271, 0.0, 0.0], [-6.135, 10.627, 0.0], [0.0, 0.0, 23.577]], "sites_fractional": [["Mo", 0.1346, 0.6408, 0.0804], ["Te", 0.8017, 0.3076, 0.0031], ["Te", 0.8028, 0.3079, 0.1559], ["Mo", 0.302, 0.9745, 0.0806], ["Te", 0.9676, 0.6402, 0.0045], ["Te", 0.9659, 0.6386, 0.1556], ["Mo", 0.1375, 0.1422, 0.0796], ["Te", 0.8032, 0.808, 0.0031], ["Te", 0.8014, 0.809, 0.1562], ["Mo", 0.303, 0.4751, 0.0795], ["Te", 0.9701, 0.1416, 0.0034], ["Te", 0.971, 0.1418, 0.1546], ["Mo", 0.4683, 0.8082, 0.0795], ["Te", 0.1361, 0.4757, 0.0035], ["Te", 0.136, 0.4743, 0.156], ["Mo", 0.4689, 0.3086, 0.0807], ["Te", 0.1349, 0.9733, 0.0051], ["Te", 0.1352, 0.9749, 0.1565], ["Mo", 0.6363, 0.6426, 0.0796], ["Te", 0.3041, 0.3085, 0.0031], ["Te", 0.3022, 0.3088, 0.1563], ["Mo", 0.8024, 0.9747, 0.0795], ["Te", 0.4694, 0.642, 0.0031], ["Te", 0.4694, 0.6422, 0.1555], ["Mo", 0.6358, 0.1414, 0.0798], ["Te", 0.3, 0.8073, 0.0041], ["Te", 0.3017, 0.808, 0.1561], ["Mo", 0.8008, 0.4731, 0.0797], ["Te", 0.4684, 0.1426, 0.0043], ["Te", 0.4697, 0.1415, 0.1566], ["Mo", 0.9677, 0.8072, 0.0807], ["Te", 0.6344, 0.4739, 0.0043], ["Te", 0.6362, 0.4762, 0.1563], ["Mo", 0.9693, 0.3087, 0.0794], ["Te", 0.6358, 0.9747, 0.0037], ["Te", 0.6353, 0.9741, 0.1557], ["O", 0.9697, 0.0637, 0.7779], ["O", 0.6574, 0.0373, 0.5461], ["Ti", 0.4198, 0.2364, 0.8239], ["Ti", 0.9566, 0.2223, 0.4186], ["O", 0.8727, 0.7899, 0.2858], ["O", 0.8884, 0.0702, 0.6225], ["O", 0.0092, 0.9381, 0.4605], ["O", 0.707, 0.8686, 0.3017], ["Ti", 0.1961, 0.7069, 0.4677], ["O", 0.5125, 0.5727, 0.45], ["Ti", 0.4917, 0.2229, 0.6854], ["Ti", 0.9095, 0.6991, 0.71], ["O", 0.1741, 0.9689, 0.879], ["O", 0.8507, 0.4685, 0.8393], ["Ti", 0.7465, 0.7571, 0.3373], ["O", 0.1552, 0.1566, 0.6858], ["O", 0.2619, 0.1034, 0.4444], ["O", 0.7646, 0.0569, 0.7262], ["O", 0.755, 0.7132, 0.5947], ["O", 0.8708, 0.7523, 0.3902], ["O", 0.4556, 0.3272, 0.5088], ["O", 0.6099, 0.0322, 0.3305], ["Ti", 0.9249, 0.4505, 0.7741], ["Ti", 0.1332, 0.0719, 0.4928], ["O", 0.5149, 0.5164, 0.573], ["Ti", 0.4161, 0.4557, 0.4995], ["O", 0.3229, 0.5514, 0.3579], ["Ti", 0.9153, 0.1773, 0.75], ["Ti", 0.3013, 0.6903, 0.3341], ["O", 0.9225, 0.4239, 0.6134], ["O", 0.7527, 0.5922, 0.7604], ["O", 0.4779, 0.1076, 0.5199], ["O", 0.2605, 0.211, 0.8055], ["O", 0.6337, 0.2289, 0.6564], ["O", 0.2908, 0.883, 0.4728], ["Ti", 0.757, 0.0303, 0.3196], ["Ti", 0.5277, 0.7331, 0.4459], ["Ti", 0.9327, 0.4213, 0.5302], ["Ti", 0.0564, 0.1614, 0.6273], ["O", 0.4651, 0.9533, 0.8997], ["O", 0.5109, 0.3181, 0.7572], ["O", 0.5166, 0.5488, 0.7956], ["O", 0.9769, 0.6465, 0.7669], ["O", 0.829, 0.1433, 0.2624], ["O", 0.4559, 0.3286, 0.3951], ["Ti", 0.1405, 0.1048, 0.7583], ["O", 0.3402, 0.5845, 0.7429], ["O", 0.1976, 0.9862, 0.5385], ["Ti", 0.0565, 0.4268, 0.6555], ["O", 0.4639, 0.7897, 0.3861], ["O", 0.1479, 0.6223, 0.5341], ["O", 0.8118, 0.68, 0.4908], ["O", 0.2649, 0.3762, 0.4564], ["O", 0.1255, 0.9295, 0.3546], ["O", 0.9992, 0.748, 0.5694], ["O", 0.4392, 0.769, 0.8281], ["Ti", 0.0008, 0.7838, 0.321], ["O", 0.0937, 0.7765, 0.2623], ["Ti", 0.0158, 0.5053, 0.3479], ["O", 0.7889, 0.2836, 0.5257], ["O", 0.0409, 0.3783, 0.487], ["O", 0.4176, 0.2343, 0.6203], ["O", 0.4061, 0.7507, 0.2734], ["O", 0.2957, 0.8399, 0.3626], ["O", 0.0694, 0.3636, 0.3766], ["O", 0.6679, 0.8525, 0.6231], ["O", 0.2092, 0.5616, 0.6305], ["Ti", 0.4146, 0.9077, 0.8259], ["Ti", 0.8374, 0.8284, 0.4614], ["O", 0.3708, 0.0701, 0.7136], ["O", 0.6986, 0.8038, 0.4146], ["O", 0.0431, 0.1735, 0.468], ["O", 0.3254, 0.6381, 0.473], ["Ti", 0.8589, 0.6188, 0.8364], ["O", 0.8852, 0.0864, 0.372], ["Ti", 0.3028, 0.6295, 0.5571], ["O", 0.2479, 0.8483, 0.7999], ["O", 0.857, 0.8238, 0.7026], ["O", 0.157, 0.1857, 0.5569], ["O", 0.6031, 0.4161, 0.6662], ["O", 0.6817, 0.8066, 0.7933], ["O", 0.7228, 0.5987, 0.8792], ["O", 0.4382, 0.6883, 0.6138], ["Ti", 0.5903, 0.5026, 0.7418], ["Ti", 0.1005, 0.8436, 0.8293], ["O", 0.5261, 0.9985, 0.7705], ["O", 0.0152, 0.9726, 0.6097], ["Ti", 0.1033, 0.8894, 0.6052], ["O", 0.1599, 0.5995, 0.403], ["O", 0.4984, 0.3411, 0.8835], ["O", 0.0092, 0.7108, 0.8758], ["O", 0.4126, 0.0684, 0.3909], ["O", 0.1469, 0.5927, 0.2967], ["O", 0.9169, 0.2969, 0.7929], ["O", 0.0674, 0.3149, 0.5923], ["O", 0.0743, 0.8125, 0.6787], ["Ti", 0.5003, 0.6934, 0.782], ["O", 0.0671, 0.7341, 0.4443], ["Ti", 0.6014, 0.4482, 0.3628], ["Ti", 0.246, 0.904, 0.7108], ["O", 0.3816, 0.8302, 0.5571], ["O", 0.9595, 0.622, 0.3483], ["Ti", 0.3411, 0.6744, 0.686], ["Ti", 0.8418, 0.8777, 0.7721], ["Ti", 0.6476, 0.1387, 0.4928], ["Ti", 0.8991, 0.62, 0.4355], ["Ti", 0.4484, 0.2118, 0.4447], ["Ti", 0.8372, 0.9081, 0.5987], ["O", 0.644, 0.3405, 0.323], ["O", 0.8248, 0.9134, 0.5239], ["Ti", 0.8367, 0.6244, 0.5678], ["Ti", 0.5949, 0.9643, 0.7106], ["O", 0.515, 0.7917, 0.716], ["O", 0.6133, 0.2492, 0.4386], ["O", 0.2937, 0.4708, 0.5485], ["O", 0.4057, 0.0926, 0.841], ["Ti", 0.5548, 0.8911, 0.5801], ["Ti", 0.2447, 0.945, 0.4022], ["O", 0.9208, 0.813, 0.8128], ["Ti", 0.1369, 0.3163, 0.5231], ["O", 0.2916, 0.7864, 0.7018], ["Ti", 0.5897, 0.67, 0.6197], ["O", 0.7276, 0.4861, 0.41], ["O", 0.2734, 0.9337, 0.623], ["Ti", 0.4861, 0.9557, 0.3819], ["O", 0.627, 0.5921, 0.3279], ["Ti", 0.7684, 0.3384, 0.3918], ["O", 0.8516, 0.5912, 0.6499], ["O", 0.9163, 0.4644, 0.4227], ["Ti", 0.2216, 0.4826, 0.4148], ["O", 0.704, 0.4374, 0.5731], ["O", 0.5587, 0.7823, 0.5162], ["Ti", 0.5363, 0.3782, 0.5856], ["Ti", 0.7547, 0.3955, 0.6499], ["O", 0.866, 0.3639, 0.3258], ["O", 0.5763, 0.0007, 0.4447], ["O", 0.5717, 0.6075, 0.6874], ["Ti", 0.3426, 0.9632, 0.5475], ["O", 0.8965, 0.5457, 0.5121], ["O", 0.0194, 0.2667, 0.6919], ["O", 0.7989, 0.2158, 0.4258], ["O", 0.1389, 0.9581, 0.7602], ["O", 0.5327, 0.9699, 0.6431], ["O", 0.0589, 0.4955, 0.7214], ["O", 0.8045, 0.3979, 0.7222], ["H", 0.4957, 0.7869, 0.2795], ["H", 0.1228, 0.7159, 0.266], ["H", 0.8578, 0.2293, 0.2748], ["H", 0.7014, 0.3636, 0.2914], ["H", 0.4709, 0.0347, 0.9038], ["H", 0.681, 0.6433, 0.8665], ["H", 0.561, 0.4297, 0.88], ["H", 0.2647, 0.0249, 0.8688]]}, "structure_after_r2scan": {"lattice_angstrom": [[12.271, 0.0, 0.0], [-6.135, 10.627, 0.0], [0.0, 0.0, 23.577]], "sites_fractional": [["Mo", 0.0867, 0.5937, 0.0808], ["Te", 0.7537, 0.2615, 0.0038], ["Te", 0.7539, 0.2611, 0.1571], ["Mo", 0.2526, 0.9263, 0.08], ["Te", 0.9192, 0.5933, 0.0048], ["Te", 0.9196, 0.5933, 0.1573], ["Mo", 0.0907, 0.0961, 0.0784], ["Te", 0.7544, 0.7614, 0.004], ["Te", 0.7538, 0.7615, 0.1578], ["Mo", 0.2538, 0.4274, 0.0801], ["Te", 0.9212, 0.0947, 0.0034], ["Te", 0.9256, 0.0945, 0.1551], ["Mo", 0.4208, 0.7616, 0.0799], ["Te", 0.0865, 0.4277, 0.0041], ["Te", 0.0866, 0.4266, 0.157], ["Mo", 0.4207, 0.2638, 0.081], ["Te", 0.0851, 0.9246, 0.0036], ["Te", 0.0876, 0.9303, 0.1557], ["Mo", 0.5881, 0.5966, 0.0812], ["Te", 0.2567, 0.2636, 0.0026], ["Te", 0.2533, 0.2614, 0.1567], ["Mo", 0.7563, 0.9275, 0.0807], ["Te", 0.4214, 0.5951, 0.0039], ["Te", 0.4196, 0.5948, 0.1567], ["Mo", 0.5887, 0.0951, 0.0807], ["Te", 0.2523, 0.7593, 0.0036], ["Te", 0.2549, 0.7613, 0.1559], ["Mo", 0.7535, 0.4269, 0.0811], ["Te", 0.4209, 0.0972, 0.0058], ["Te", 0.42, 0.0942, 0.1565], ["Mo", 0.9191, 0.7603, 0.0811], ["Te", 0.5887, 0.4306, 0.0057], ["Te", 0.5875, 0.429, 0.1576], ["Mo", 0.9201, 0.2607, 0.0804], ["Te", 0.5907, 0.9284, 0.0047], ["Te", 0.5889, 0.928, 0.1563], ["O", 0.998, 0.0848, 0.7805], ["O", 0.6744, 0.0543, 0.5477], ["Ti", 0.4461, 0.2424, 0.8216], ["Ti", 0.9655, 0.2318, 0.4199], ["O", 0.8815, 0.8053, 0.2877], ["O", 0.8981, 0.08, 0.6239], ["O", 0.0225, 0.9514, 0.4603], ["O", 0.7138, 0.8808, 0.3053], ["Ti", 0.2102, 0.723, 0.4668], ["O", 0.5204, 0.5893, 0.4524], ["Ti", 0.5123, 0.2335, 0.6823], ["Ti", 0.9226, 0.717, 0.7108], ["O", 0.1834, 0.9911, 0.8726], ["O", 0.8642, 0.4828, 0.837], ["Ti", 0.7575, 0.7713, 0.3391], ["O", 0.1773, 0.1874, 0.6876], ["O", 0.2716, 0.1175, 0.4442], ["O", 0.7891, 0.0335, 0.7329], ["O", 0.7541, 0.7153, 0.5941], ["O", 0.8813, 0.7637, 0.3913], ["O", 0.4658, 0.3382, 0.5074], ["O", 0.6212, 0.049, 0.334], ["Ti", 0.9342, 0.4579, 0.7731], ["Ti", 0.144, 0.0856, 0.4932], ["O", 0.5175, 0.521, 0.5741], ["Ti", 0.4258, 0.4676, 0.5], ["O", 0.335, 0.5644, 0.358], ["Ti", 0.9298, 0.184, 0.753], ["Ti", 0.3121, 0.7025, 0.3342], ["O", 0.9361, 0.439, 0.6111], ["O", 0.7611, 0.6017, 0.7568], ["O", 0.4918, 0.1228, 0.521], ["O", 0.2916, 0.2326, 0.8052], ["O", 0.6528, 0.2445, 0.6492], ["O", 0.304, 0.8986, 0.4752], ["Ti", 0.7665, 0.0435, 0.3221], ["Ti", 0.5413, 0.7517, 0.4483], ["Ti", 0.9405, 0.436, 0.527], ["Ti", 0.0703, 0.1754, 0.6295], ["O", 0.4454, 0.9354, 0.9004], ["O", 0.5299, 0.3247, 0.7539], ["O", 0.5264, 0.553, 0.7953], ["O", 0.9847, 0.6504, 0.7628], ["O", 0.8427, 0.1576, 0.2671], ["O", 0.4711, 0.346, 0.3941], ["Ti", 0.1667, 0.1299, 0.7597], ["O", 0.3439, 0.5862, 0.7435], ["O", 0.2096, 0.0022, 0.5397], ["Ti", 0.0639, 0.4371, 0.655], ["O", 0.4746, 0.8024, 0.3882], ["O", 0.1613, 0.642, 0.5337], ["O", 0.8188, 0.6906, 0.4903], ["O", 0.2738, 0.387, 0.4576], ["O", 0.1358, 0.9402, 0.354], ["O", 0.0049, 0.7698, 0.57], ["O", 0.4472, 0.7749, 0.8259], ["Ti", 0.0073, 0.7935, 0.3218], ["O", 0.092, 0.7754, 0.2637], ["Ti", 0.0261, 0.517, 0.3497], ["O", 0.7932, 0.3026, 0.525], ["O", 0.0487, 0.3886, 0.4895], ["O", 0.4304, 0.2415, 0.6193], ["O", 0.4184, 0.7729, 0.2762], ["O", 0.3019, 0.8474, 0.3669], ["O", 0.0812, 0.3732, 0.3789], ["O", 0.6774, 0.8614, 0.6256], ["O", 0.2159, 0.5732, 0.6299], ["Ti", 0.4228, 0.9187, 0.8246], ["Ti", 0.8492, 0.8435, 0.4645], ["O", 0.4006, 0.079, 0.7122], ["O", 0.7116, 0.8199, 0.4181], ["O", 0.0526, 0.1858, 0.47], ["O", 0.3385, 0.6567, 0.4742], ["Ti", 0.8689, 0.6322, 0.8319], ["O", 0.8934, 0.0938, 0.3755], ["Ti", 0.3137, 0.6445, 0.5572], ["O", 0.2561, 0.8584, 0.7971], ["O", 0.8594, 0.8416, 0.6917], ["O", 0.1687, 0.1995, 0.5577], ["O", 0.6171, 0.4267, 0.664], ["O", 0.6913, 0.8076, 0.7869], ["O", 0.7299, 0.6076, 0.8724], ["O", 0.4451, 0.6979, 0.6142], ["Ti", 0.5989, 0.508, 0.7402], ["Ti", 0.1126, 0.8635, 0.8239], ["O", 0.5531, 0.0052, 0.7724], ["O", 0.036, 0.9955, 0.6153], ["Ti", 0.1162, 0.9064, 0.6061], ["O", 0.1688, 0.6073, 0.4047], ["O", 0.5429, 0.3464, 0.8762], ["O", 0.0143, 0.7352, 0.8709], ["O", 0.4191, 0.0778, 0.3918], ["O", 0.1565, 0.6022, 0.2989], ["O", 0.9201, 0.3001, 0.7931], ["O", 0.0836, 0.3283, 0.5957], ["O", 0.0855, 0.8262, 0.6794], ["Ti", 0.5011, 0.6932, 0.7818], ["O", 0.0809, 0.7507, 0.4424], ["Ti", 0.6165, 0.4588, 0.3587], ["Ti", 0.2648, 0.9202, 0.7085], ["O", 0.3986, 0.8508, 0.5608], ["O", 0.9664, 0.6301, 0.3506], ["Ti", 0.3452, 0.6784, 0.6862], ["Ti", 0.8456, 0.8978, 0.762], ["Ti", 0.6584, 0.151, 0.4933], ["Ti", 0.9094, 0.6338, 0.4354], ["Ti", 0.4581, 0.2254, 0.4421], ["Ti", 0.8519, 0.9172, 0.6083], ["O", 0.6548, 0.3438, 0.3237], ["O", 0.8441, 0.9175, 0.531], ["Ti", 0.8438, 0.6385, 0.5674], ["Ti", 0.6148, 0.9616, 0.7144], ["O", 0.5187, 0.79, 0.715], ["O", 0.6221, 0.2588, 0.4377], ["O", 0.3016, 0.4856, 0.5483], ["O", 0.4236, 0.0921, 0.8352], ["Ti", 0.5718, 0.9098, 0.5829], ["Ti", 0.2491, 0.9542, 0.4037], ["O", 0.938, 0.825, 0.7921], ["Ti", 0.1475, 0.3294, 0.5244], ["O", 0.3045, 0.7965, 0.701], ["Ti", 0.5941, 0.6768, 0.6197], ["O", 0.7394, 0.4968, 0.4085], ["O", 0.2853, 0.9485, 0.624], ["Ti", 0.4947, 0.9675, 0.3833], ["O", 0.6392, 0.6051, 0.3297], ["Ti", 0.779, 0.3488, 0.3929], ["O", 0.8645, 0.6071, 0.6496], ["O", 0.9265, 0.4743, 0.4263], ["Ti", 0.2336, 0.4941, 0.4145], ["O", 0.716, 0.4548, 0.5707], ["O", 0.5721, 0.7989, 0.5194], ["Ti", 0.5465, 0.3867, 0.5834], ["Ti", 0.7704, 0.4129, 0.6479], ["O", 0.8778, 0.3727, 0.3292], ["O", 0.5829, 0.0102, 0.4468], ["O", 0.5749, 0.6104, 0.6867], ["Ti", 0.3566, 0.9793, 0.548], ["O", 0.9132, 0.5673, 0.5122], ["O", 0.0192, 0.2719, 0.6923], ["O", 0.808, 0.2248, 0.4285], ["O", 0.1699, 0.9867, 0.755], ["O", 0.5596, 0.9873, 0.6487], ["O", 0.0724, 0.5022, 0.7228], ["O", 0.8148, 0.4056, 0.7204], ["H", 0.5083, 0.8047, 0.2749], ["H", 0.1218, 0.7152, 0.2634], ["H", 0.8698, 0.2451, 0.2766], ["H", 0.6914, 0.3438, 0.2872], ["H", 0.4523, 0.0138, 0.9136], ["H", 0.6673, 0.6221, 0.854], ["H", 0.6062, 0.436, 0.8788], ["H", 0.2754, 0.04, 0.8648]]}, "definitions": "The barrier for holes is the channel's valence edge less the insulator's, and that for electrons is the insulator's conduction edge less the channel's. By our own rule, the glass's valence edge passes over one filled level for every 20 anions, which in oxides usually puts it 0.2 to 0.7 eV under the highest, and with nitrogen can put it further. Its conduction edge passes over up to as many empty levels that are spread over fewer than ten atoms.", "run_times": ["r²SCAN and HSE06 on the channel in our DFT code, 2 runs (3 to 12 atoms): 17 to 235 s each on 16 vCPUs (AMD EPYC, Intel Xeon).", "melt, quench and vibrations of the glass with PET-MAD, 6 runs (105 atoms): 1,273 to 3,228 s each on 4 vCPUs (AMD EPYC, Intel Xeon).", "r²SCAN relaxation of the glass in our DFT code, 6 runs (105 atoms): 143 to 1,404 s each on 16 vCPUs (AMD EPYC, Intel Xeon).", "levels of the glass in our DFT code, once with HSE06 and twice with dielectric-dependent PBE0, 6 runs (105 atoms): 282 to 732 s each on 16 vCPUs (AMD EPYC).", "melt and quench of the film with PET-MAD, 16 runs (153 atoms): 1,891 to 3,538 s each on 4 vCPUs (AMD EPYC).", "relaxation of the sheet on the film with PET-MAD and D3, 16 runs (189 atoms): 398 to 730 s each on 4 vCPUs (AMD EPYC, Intel Xeon).", "r²SCAN+rVV10 relaxation of the stack in our DFT code, 16 runs (189 atoms): 118 to 312 s each on 16 vCPUs (AMD EPYC, Intel Xeon)."]}